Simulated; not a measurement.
{"series": "Responses to fields and strains: HfO2 with 4 X on cation sites, 2 Ce on cation sites and 2 anion vacancies, in a cell of 32 formula units, stress-free", "what_changes": "the element X", "about": "These values are gathered from the members' own records, and the series may have further members that aren't given here. A pair of members is compared in the methods that have both. The methods disagree on it if two put it in opposite orders, each by more than any stated margin, and it's otherwise too close to tell if one is within that margin. Signs are counted likewise. A percentage is null where the mean size is within the margin. Agreement between methods doesn't show that they're right.", "quantities": [{"quantity": "the polar phase's mean static permittivity", "methods_and_checks": ["DFT, for one domain at 0 K, from structures that the learned potential PET-MAD proposed. Each functional has its own relaxations. Against measurements, the static permittivity of stress-free cells in r²SCAN+rVV10 had errors of −31 to +145% (8 values) in HfO2 and its alloys and −11 to +27% (6 values) in ZrO2 and its alloys."], "members": [{"member": "Al", "note": "In HSE06 the polar cell lies 25% of the way from the pure phase to the tetragonal phase, so its piezoelectric constants can be far from an undistorted one's. In r²SCAN the polar cell would deform if it were wholly free, so its permittivity is only that of a held cell.", "r²SCAN+rVV10": 24.6, "PBEsol": 26.3, "LDA": 24.5, "HSE06": 25.8}, {"member": "Y", "note": "In every method the polar cell lies 40 to 42% of the way from the pure phase to the tetragonal phase, so its piezoelectric constants can be far from an undistorted one's.", "r²SCAN+rVV10": 25.6, "r²SCAN": 26.9, "PBEsol": 27.4, "LDA": 26.1, "HSE06": 26.3}, {"member": "La", "note": "In every method the polar cell lies 35 to 38% of the way from the pure phase to the tetragonal phase, so its piezoelectric constants can be far from an undistorted one's.", "r²SCAN+rVV10": 24.8, "r²SCAN": 26.1, "PBEsol": 26.7, "LDA": 25.6, "HSE06": 25.5}, {"member": "Gd", "note": "In every method the polar cell lies 41% of the way from the pure phase to the tetragonal phase, so its piezoelectric constants can be far from an undistorted one's.", "r²SCAN+rVV10": 25.2, "r²SCAN": 26.2}]}, {"quantity": "the polar phase's e33, in C/m²", "methods_and_checks": ["DFT, for one domain at 0 K, from structures that the learned potential PET-MAD proposed. Each functional has its own relaxations. Signs are for an axis along the polarisation, as counted from the fluorite structure. This quantity wasn't checked against measurements in HfO2 or ZrO2."], "members": [{"member": "Al", "note": "In HSE06 the polar cell lies 25% of the way from the pure phase to the tetragonal phase, so its piezoelectric constants can be far from an undistorted one's. In r²SCAN the polar cell would deform if it were wholly free.", "PBEsol": -2.34, "LDA": -2.39, "HSE06": -2.74}, {"member": "Y", "note": "In every method the polar cell lies 40 to 42% of the way from the pure phase to the tetragonal phase, so its piezoelectric constants can be far from an undistorted one's.", "r²SCAN": -0.45, "LDA": -0.64, "HSE06": -0.47}, {"member": "La", "note": "In every method the polar cell lies 35 to 38% of the way from the pure phase to the tetragonal phase, so its piezoelectric constants can be far from an undistorted one's.", "r²SCAN": -0.77, "PBEsol": -0.67, "LDA": -0.69, "HSE06": -0.95}, {"member": "Gd", "note": "In every method the polar cell lies 41% of the way from the pure phase to the tetragonal phase, so its piezoelectric constants can be far from an undistorted one's.", "r²SCAN": -0.49}]}, {"quantity": "the polar phase's d33 with its plane clamped, in pm/V", "methods_and_checks": ["DFT, for one domain at 0 K, from structures that the learned potential PET-MAD proposed. Each functional has its own relaxations. Signs are for an axis along the polarisation, as counted from the fluorite structure. This quantity wasn't checked against measurements in HfO2 or ZrO2."], "members": [{"member": "Al", "note": "In HSE06 the polar cell lies 25% of the way from the pure phase to the tetragonal phase, so its piezoelectric constants can be far from an undistorted one's. In r²SCAN the polar cell would deform if it were wholly free. The polar phase's softest strain has a modulus of 29 GPa in r²SCAN+rVV10, 19 GPa in PBEsol, 38 GPa in LDA and 30 GPa in HSE06, so the constants d that involve it are uncertain.", "PBEsol": -7.7, "LDA": -7.06, "HSE06": -8.52}, {"member": "Y", "note": "In every method the polar cell lies 40 to 42% of the way from the pure phase to the tetragonal phase, so its piezoelectric constants can be far from an undistorted one's.", "r²SCAN": -1.11, "PBEsol": -1.31, "LDA": -1.58, "HSE06": -1.16}, {"member": "La", "note": "In every method the polar cell lies 35 to 38% of the way from the pure phase to the tetragonal phase, so its piezoelectric constants can be far from an undistorted one's.", "r²SCAN": -2.07, "PBEsol": -1.82, "LDA": -1.78, "HSE06": -2.53}, {"member": "Gd", "note": "In every method the polar cell lies 41% of the way from the pure phase to the tetragonal phase, so its piezoelectric constants can be far from an undistorted one's.", "r²SCAN": -1.21}]}, {"quantity": "the tetragonal phase's mean static permittivity", "methods_and_checks": ["DFT, for one domain at 0 K, from structures that the learned potential PET-MAD proposed. Each functional has its own relaxations. Against measurements, the static permittivity of stress-free cells in r²SCAN+rVV10 had errors of −31 to +145% (8 values) in HfO2 and its alloys and −11 to +27% (6 values) in ZrO2 and its alloys."], "members": [{"member": "Al", "note": "In every method the tetragonal cell has distorted with the cell's own period, and only 41% of the Hf and Zr that could have eight bonds keep them. That can halve its permittivity.", "r²SCAN+rVV10": 26.7, "r²SCAN": 28.8, "PBEsol": 27.3, "LDA": 25.5, "HSE06": 25.2}, {"member": "Y", "note": "In every method the tetragonal cell has distorted with the cell's own period, and only 15 to 72% of the Hf and Zr that could have eight bonds keep them. That can halve its permittivity. The tetragonal phase's ions don't respond linearly to fields of ±1 MV/cm in r²SCAN+rVV10, so its linear values may hold only for much smaller ones.", "r²SCAN+rVV10": 41.3, "r²SCAN": 26.4, "PBEsol": 40.4, "LDA": 32.2, "HSE06": 25.3}, {"member": "La", "note": "In every method the tetragonal cell has distorted with the cell's own period, and only 10 to 41% of the Hf and Zr that could have eight bonds keep them. That can halve its permittivity. In r²SCAN+rVV10 the tetragonal cell would deform if it were wholly free, so its permittivity is only that of a held cell. The other methods weren't tested for that.", "PBEsol": 29.1, "LDA": 29.7, "HSE06": 25.9}, {"member": "Gd", "note": "In every method the tetragonal cell has distorted with the cell's own period, and only 15 to 36% of the Hf and Zr that could have eight bonds keep them. That can halve its permittivity.", "r²SCAN+rVV10": 28.0, "r²SCAN": 28.6, "PBEsol": 29.6, "LDA": 30.1, "HSE06": 29.0}]}, {"quantity": "the monoclinic phase's mean static permittivity", "methods_and_checks": ["DFT, for one domain at 0 K, from structures that the learned potential PET-MAD proposed. Each functional has its own relaxations. Against measurements, the static permittivity of stress-free cells in r²SCAN+rVV10 had errors of −31 to +145% (8 values) in HfO2 and its alloys and −11 to +27% (6 values) in ZrO2 and its alloys."], "members": [{"member": "Al", "r²SCAN+rVV10": 18.2, "r²SCAN": 18.6, "PBEsol": 19.3, "LDA": 18.6, "HSE06": 18.0}, {"member": "Y", "r²SCAN+rVV10": 18.1, "r²SCAN": 18.4, "PBEsol": 18.8, "LDA": 18.0, "HSE06": 17.6}, {"member": "La", "r²SCAN+rVV10": 20.1, "r²SCAN": 20.8, "PBEsol": 21.2, "LDA": 19.9, "HSE06": 20.1}, {"member": "Gd", "r²SCAN+rVV10": 18.5, "r²SCAN": 18.9, "PBEsol": 19.2, "LDA": 18.4, "HSE06": 18.0}], "agreement": {"margin": 0.2, "all methods": {"on_each_member's_sign": {"agree": 4, "disagree": 0}, "on_each_pair's_order": {"agree": 4, "disagree": 0, "too_close_to_tell": 2}}, "r²SCAN against r²SCAN+rVV10": {"on_each_member's_sign": {"agree": 4, "disagree": 0}, "on_each_pair's_order": {"agree": 5, "disagree": 0, "too_close_to_tell": 1}, "mean_difference": 0.45, "mean_absolute_difference_as_percent_of_the_mean_size": 2.4, "mean_absolute_difference_in_changes_between_members_as_percent_of_their_mean_size": 19.0}, "PBEsol against r²SCAN+rVV10": {"on_each_member's_sign": {"agree": 4, "disagree": 0}, "on_each_pair's_order": {"agree": 4, "disagree": 0, "too_close_to_tell": 2}, "mean_difference": 0.9, "mean_absolute_difference_as_percent_of_the_mean_size": 4.8, "mean_absolute_difference_in_changes_between_members_as_percent_of_their_mean_size": 25.4}, "LDA against r²SCAN+rVV10": {"on_each_member's_sign": {"agree": 4, "disagree": 0}, "on_each_pair's_order": {"agree": 4, "disagree": 0, "too_close_to_tell": 2}, "mean_difference": 0.0, "mean_absolute_difference_as_percent_of_the_mean_size": 1.1, "mean_absolute_difference_in_changes_between_members_as_percent_of_their_mean_size": 28.6}, "HSE06 against r²SCAN+rVV10": {"on_each_member's_sign": {"agree": 4, "disagree": 0}, "on_each_pair's_order": {"agree": 4, "disagree": 0, "too_close_to_tell": 2}, "mean_difference": -0.3, "mean_absolute_difference_as_percent_of_the_mean_size": 1.6, "mean_absolute_difference_in_changes_between_members_as_percent_of_their_mean_size": 28.6}}}]}